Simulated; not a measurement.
{"fragment": "cyclo[C(CCH2)CCCHCH]", "formula": "C7H4", "face": "NiSi(111)", "about": "Part of a network of reactions for the thermal atomic layer deposition of NiSi on itself. The slab was cut from the crystal at rev-vdW-DF2's lattice (a = 5.156, b = 3.364, c = 5.600 Å), and is 8.2 Å thick, with its lowest 57% of atoms held and Ni and Si outermost. In rev-vdW-DF2 it had the lowest surface energy, by only 1 to 3%, of 39 endings of 9 low-index faces that aren't polar, each in its smallest cell, at chemical potentials midway between those of the film's equilibria with its two neighbouring solids. In rev-vdW-DF2's tests of this slab with Cl, CO and an adatom, a finer k-mesh than the energies' moved an energy of adsorption by up to 0.01 eV (0.8%), a wider cell (where the site was the same) by 0.009 eV (0.7%), and more held layers by 0.03 eV (2.3%), where the percentages are of those energies' mean size.", "method": "Plane-wave PAW DFT. rev-vdW-DF2 made the structures and vibrations, from starts that learned potentials proposed, and r²SCAN+rVV10, optB88-vdW and RPBE are single points on those structures. optB88-vdW is close kin to rev-vdW-DF2, so their agreement shows little, and RPBE has no dispersion, so it binds large fragments too weakly. A star marks what is adsorbed. Each fragment is alone in its cell on a clean face, where a film that grows is crowded and rough. Energies are electronic, with no zero-point energy unless they say so. The slab is Ni42Si48, with its lowest 51 atoms held, in a cell of 1.16 nm² by 25 Å, with a dipole correction. Its k-mesh is 2×2 shifted for structures and 3×3 shifted for energies, which are extrapolated from a Gaussian smearing of 0.2 eV. Each energy had a search for lower electronic states. rev-vdW-DF2's also tested for a magnet, and the other methods have spin only where it found one. Free molecules and solids were relaxed in rev-vdW-DF2 too, in cells and meshes of their own, and each method has one cutoff for them and the slab. Atoms count as bonded within 1.22 times the sum of their covalent radii plus 0.1 Å, and hollows of different stacking aren't told apart. Wavenumbers are with the slab held still, so by the reduced mass the stretch of a bond to one of its atoms is too low, by up to about half where that atom is much the lighter.", "search": "The learned potential PET-MAD relaxed 112 starts, which were made by docking it at random sites. It then tried 96 changes to the lowest. Another learned potential relaxed 144 more starts. DFT relaxed 5 of the proposed structures.", "known_errors": ["Against 9 binding energies of H, O and small molecules on Ru, Rh and Ir, derived from measurements, the mean absolute error was 0.33 eV (29% of the mean size) in rev-vdW-DF2, 0.49 (43%) in r²SCAN+rVV10, 0.33 (29%) in optB88-vdW and 0.29 (25%) in RPBE. In rev-vdW-DF2, all of them were too strong. RPBE's error is mostly that of NH₃ and two alkanes, which it binds too weakly or not at all. In rev-vdW-DF2, 7 differences between them of over 0.2 eV (0.61 on average) were 25% off, and 100% had the right sign. So rev-vdW-DF2 missed our pass mark (0.2 eV and 25%, with differences under 50% off and 85% right in sign). Trends between faces are barely tested. No measured case had a halogen, a precursor or a large ligand, or was on Mo or a compound.", "A random 75 early fragments were searched again, about three times as hard and from another seed. In rev-vdW-DF2 that found a state over 0.1 eV lower (3% of a mean formation energy) in 6 of them, by at most 0.8 eV. The larger ones among them had had about 50 to 65 starts on PET-MAD, where later ones have 112."], "first_starts_that_became_something_else_on_PET-MAD": {"[CH2][C][C]1[CH][CH]2[C][C]12*": 1}, "formation_energy_eV": {"reaction": "7 CH4(g) → cyclo[C(CCH2)CCCHCH]* + 12 H2(g)", "rev-vdW-DF2": 7.77, "r²SCAN+rVV10": 8.7, "optB88-vdW": 7.73, "RPBE": 9.74, "range": "2.01 eV, 24% of their mean size (0.97 eV without RPBE)", "signs": "agree"}, "in_rev-vdW-DF2": {"bonded": "C to 1 Si; C to 1 Ni and 1 Si; C to 2 Si", "bonds_to_the_slab_Å": {"C4–Si(s)": [1.91], "C6–Si(s)": [1.88], "C6–Ni(s)": [2.06], "C7–Si(s)": [1.92, 2.06]}, "own_bonds_Å": {"C1–C4": 1.35, "C4–C5": 1.47, "C5–C6": 1.43, "C6–C7": 1.48, "C7–C8": 1.45, "C5–C10": 1.43, "C8–C10": 1.39}, "bader_charge_e": -2.47, "bader_charges_e": {"C1": -0.04, "C4": -0.64, "C5": -0.03, "C6": -0.81, "C7": -1.05, "C8": -0.03, "C10": -0.02}, "work_function_eV": {"clean": 4.92, "with_it": 4.45}, "d_band_centre_of_the_bonded_atoms_when_clean_eV": -1.9, "largest_move_of_a_slab_atom_Å": 0.32, "poses_and_their_eV_above_it_on_the_structures_mesh": [["C to 1 Si; C to 1 Ni and 1 Si; C to 2 Si", 0.0], ["C to 1 Si; C to 2 Si; C to 1 Ni and 1 Si", 0.08], ["C to 1 Si; C to 1 Ni and 1 Si; C to 2 Si", 0.08], ["C to 1 Si; C to 1 Ni and 1 Si (×2); C to 1 Ni; C to 2 Si", 0.08], ["C to 1 Si (×2); C to 2 Si; C to 1 Ni and 1 Si", 0.23]], "structure_Å": "C1 0.00 0.00 2.89; H2 -1.05 -0.28 2.81; H3 0.34 0.33 3.88; C4 0.83 -0.05 1.83; C5 2.25 0.32 1.85; C6 3.07 0.04 0.70; C7 4.43 0.59 0.95; C8 4.37 1.09 2.32; H9 5.21 1.56 2.83; C10 3.09 0.95 2.82; H11 2.76 1.31 3.80; Si(s) 0.38 -0.39 0.01; Si(s) 2.83 -1.36 -0.52; Ni(s) 1.99 1.22 -0.59; Si(s) 4.15 2.16 -0.35; Si(s) 5.81 -0.14 -0.17"}, "run_times": ["a search for a fragment's poses with the learned potential PET-MAD (101 atoms): 885 s on 16 vCPUs (AMD EPYC).", "relaxations with a learned potential, and not DFT (101 atoms): 11 s on one shared H100.", "rev-vdW-DF2 relaxation of a slab, 6 runs (90 to 101 atoms): 40 to 143 s each on 16 vCPUs (AMD EPYC).", "rev-vdW-DF2 single point on a slab, with a search for lower electronic states, 3 runs (90 to 101 atoms): 27 to 418 s each on 16 vCPUs (AMD EPYC, Intel Xeon).", "r²SCAN+rVV10 single point on a slab, with a search for lower electronic states, 2 runs (90 to 101 atoms): 126 to 257 s each on 16 vCPUs (AMD EPYC).", "optB88-vdW single point on a slab, with a search for lower electronic states, 2 runs (90 to 101 atoms): 44 to 83 s each on 16 vCPUs (AMD EPYC).", "RPBE single point on a slab, with a search for lower electronic states, 2 runs (90 to 101 atoms): 29 to 70 s each on 16 vCPUs (AMD EPYC).", "rev-vdW-DF2 force constants of an adsorbate by finite differences in the DFT code, 2 runs (101 atoms): 944 to 1,088 s each on 16 vCPUs (AMD EPYC)."]}